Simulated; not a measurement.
{"formula": "C8H4N2", "space_group": "P2_1/c", "property": "refractive index and optical absorption", "method": {"name": "r²SCAN+rVV10 by independent particles, moved to HSE06's gap, without excitons, local fields, phonons or spin–orbit coupling", "program": "dft", "known_error": "In our tests on three crystals of molecules or rare-gas atoms the refractive index was 6 to 9% too high, partly because their relaxed cells are denser than the measured ones."}, "notes": ["Local fields, which are strong in a molecule or a molecular ion, would lower the index most along its bonds, and can halve the birefringence.", "The onsets rest on HSE06's gap, which is too narrow in such crystals, and leave out excitons, which lower a real edge and so take back much of that error, or reverse it. In our two tests, that gap lay 0.3 and 0.4 eV above the measured edge of absorption.", "The remaining notes are on the crystal's structure and ground state.", "In a crystal of molecules, the gap in r²SCAN+rVV10 was typically 35 to 45% narrower than by G₀W₀ in our tests."], "structure": {"cell": {"a": 3.744, "b": 7.087, "c": 11.609, "beta": 100.05}, "sites": [["C", "4e", -0.0115, 0.0382, 0.1176], ["C", "4e", 0.1394, 0.1329, 0.9298], ["C", "4e", 0.1276, 0.1705, 0.0475], ["C", "4e", 0.2667, 0.1559, 0.5982], ["H", "4e", -0.02, 0.0695, 0.2082], ["H", "4e", 0.2535, 0.2363, 0.878], ["N", "4e", 0.3838, 0.0165, 0.6409]], "relaxed_in": "r²SCAN+rVV10", "starting_structure": "a measured one from the Crystallography Open Database"}, "values": {"refractive_index_at_long_wavelengths": 1.86, "electronic_permittivity": 3.48, "refractive_index_at_589_nm": 1.94, "refractive_index_at_589_nm_by_polarisation": {"along a": 1.67, "perpendicular to the ab plane": 1.9, "along b": 2.21}, "birefringence_at_long_wavelengths": 0.476, "birefringence_at_589_nm": 0.549, "abbe_number": 15, "onset_of_direct_absorption_at_1_per_μm_eV": 4.11, "onset_above_band_gap_eV": 0.0, "onset_of_direct_absorption_at_10_per_μm_eV": 4.27, "direct_absorption_at_589_nm_per_μm": 0, "efficiency_of_an_ideal_solar_cell_0.5_μm_thick_by_direct_absorption_percent": 0.0}, "ground_state": {"method": "r²SCAN+rVV10", "program": "dft", "energy_above_hull_meV_per_atom": 314, "magnetic_order": "none"}, "notes_on_the_results": {"notes": ["Every transition is moved up by 0.71 eV, which makes the least direct gap 4.11 eV, as in HSE06. That is also its band gap.", "The transition across r²SCAN+rVV10's least direct gap, at Γ, is allowed: its Kane energy 2|p|²/m is 1.60 eV, as a mean over polarisations.", "Some polarisation reaches 1 per μm at 4.11 eV, and at 4.33 eV all of them do, a spread of 0.22 eV. The first polarisation lies along b and the last along c, 90° apart.", "Up to 11 eV, the mean ε₂, smoothed by 0.1 eV, has peaks of 9.3 at 4.8 eV, 4.4 at 6.3 eV, 0.57 at 7.8 eV and 7.4 at 9.1 eV.", "The remaining notes are on the crystal's structure and ground state.", "Its volume ends 8% smaller than in the measured structure from which it began. The calculation leaves out thermal and zero-point expansion."]}, "run_times": {"this_property": ["HSE06 single point with band energies (28 atoms, 20 k-points, bands at 7 k-points): 20 s on 16 vCPUs (Intel Xeon).", "r²SCAN+rVV10 single point with independent-particle optics (28 atoms, 48 k-points, 118 bands, k·p interpolation between the k-points): 30 s on 16 vCPUs (Intel Xeon).", "r²SCAN+rVV10 single point with independent-particle optics (28 atoms, 48 k-points, 1 k-point for the optics, 41 empty bands): 15 s on 16 vCPUs (Intel Xeon).", "Together these used 17 vCPU-minutes."]}}